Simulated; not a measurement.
{"material": "amorphous Si₆₇La₃₃ oxide", "nominal_atomic_percent": {"La": 11.64, "O": 64.73, "Si": 23.63}, "how_its_cells_were_made": "The learned potential PET-MAD-S 1.6 cooled 6 melts of about 102 atoms (starting temperature 3800 to 4300 K) at 84 to 94 K/ps, with its pressure corrected to DFT's, to 45% of their starting temperature, and then to 300 K in a few ps. VASP, in r²SCAN+rVV10 without spin, then relaxed each glass's atoms and volume at 0 K. Springs kept the hot anions from pairing. So fast a quench leaves more disorder than a real glass has, and the composition may really crystallise or unmix.", "cell": "Number 5 of 6. One cell's values scatter about the glass's.", "atoms_in_the_cell": {"La": 12, "O": 66, "Si": 24}, "structure": {"method": "A learned potential's quench, last relaxed in r²SCAN+rVV10 by our DFT code.", "cubic_cell_side_angstrom": 11.289, "positions_angstrom": {"La": [[10.16, 7.98, 4.31], [4.12, 4.78, 0.93], [5.32, 1.9, 4.95], [9.67, 1.64, 10.53], [1.37, 3.59, 3.98], [3.47, 10.79, 7.12], [10.28, 10.49, 7.55], [1.99, 6.31, 6.61], [6.49, 7.56, 7.42], [7.19, 6.0, 3.57], [1.71, 11.04, 11.28], [9.91, 6.41, 9.31]], "O": [[3.04, 1.93, 3.78], [8.18, 3.02, 1.06], [4.73, 8.55, 9.3], [6.53, 10.25, 9.94], [2.27, 8.67, 7.25], [4.11, 6.75, 11.21], [1.13, 0.1, 6.34], [8.05, 9.82, 6.89], [6.09, 0.65, 6.76], [2.27, 7.42, 4.56], [10.4, 3.81, 9.76], [8.03, 0.54, 1.03], [2.06, 6.77, 1.98], [0.63, 5.39, 8.41], [6.56, 5.09, 1.41], [11.16, 8.14, 8.22], [3.79, 8.66, 2.72], [5.27, 6.43, 5.68], [9.86, 4.07, 6.94], [8.41, 9.31, 0.31], [3.41, 1.84, 6.9], [4.04, 11.09, 4.75], [7.89, 5.61, 8.34], [6.09, 9.86, 2.45], [8.66, 5.92, 5.41], [0.57, 2.02, 0.26], [1.42, 2.73, 8.7], [11.07, 1.41, 4.38], [1.43, 4.43, 10.72], [9.97, 3.75, 4.38], [1.5, 8.92, 0.46], [2.2, 7.61, 9.54], [3.88, 11.03, 9.61], [10.18, 1.52, 8.13], [5.74, 4.15, 7.96], [9.47, 6.13, 2.69], [9.05, 10.79, 9.56], [3.61, 11.16, 2.13], [7.56, 8.24, 4.1], [1.14, 10.2, 9.15], [1.21, 3.29, 6.17], [3.13, 4.77, 5.04], [8.88, 1.88, 5.89], [4.21, 3.98, 10.12], [4.32, 6.24, 8.6], [10.47, 11.04, 0.76], [0.02, 8.36, 2.55], [1.53, 10.97, 3.68], [11.1, 6.73, 0.53], [11.05, 4.27, 1.55], [4.58, 9.62, 0.37], [6.17, 1.89, 2.62], [4.29, 6.18, 3.23], [8.17, 8.21, 9.23], [5.68, 4.26, 4.33], [11.24, 5.84, 5.34], [8.75, 10.05, 2.78], [3.13, 4.28, 7.65], [10.59, 10.14, 5.08], [7.01, 10.81, 4.68], [5.53, 9.43, 6.58], [8.72, 1.73, 3.25], [2.24, 3.55, 1.72], [8.95, 5.38, 0.24], [7.98, 2.85, 8.23], [7.05, 4.07, 10.28]], "Si": [[2.27, 2.88, 7.28], [4.34, 4.57, 8.67], [3.03, 0.33, 3.62], [10.17, 5.64, 1.35], [9.93, 4.93, 5.56], [3.04, 7.32, 3.2], [7.2, 4.2, 8.67], [3.78, 7.29, 9.78], [7.31, 9.72, 3.52], [6.72, 10.53, 6.31], [4.96, 9.98, 10.13], [4.56, 9.82, 1.96], [7.62, 4.43, 0.44], [1.37, 8.69, 8.6], [9.63, 2.14, 4.47], [9.3, 2.59, 7.33], [4.56, 5.37, 4.7], [9.04, 10.5, 1.24], [0.66, 4.04, 9.3], [0.47, 11.25, 4.89], [1.0, 3.51, 0.7], [0.87, 7.76, 1.35], [8.04, 9.61, 10.03], [7.62, 1.78, 2.04]]}}, "density": {"method": "The volume that VASP's r²SCAN+rVV10 gave after the learned potential's quench.", "known_error": "It was 4% from the measured density (root mean square) in 45 oxide glasses and dense films.", "g_per_cm3": 3.92}, "thermal_conductivity": {"method": "Calculated by the harmonic theory of Allen and Feldman, in r²SCAN+rVV10 without spin, by our plane-wave PAW DFT code. That relaxed the cell's atoms again at its volume, to 0.003 eV/Å, and found its force constants by perturbation theory, at 500 eV and Γ. They were interpolated to 4×4×4 wavevectors, with the long-ranged forces of the Born charges. A mode's diffusivity sums its couplings to the others by the heat flux, and we gave that sum's delta function a Gaussian's standard deviation of 1.3 meV, which is four spacings of the lower half of the modes. The modes have Bose–Einstein statistics, and the structure is frozen at every temperature. Anharmonicity, the long free paths of sound waves, any electrons' heat and a film's interfaces are left out.", "known_error": "It usually reads low, and it failed its check on films. For about 55 bulk oxide glasses at room temperature, it gave a median 0.8 of the measured value, and 0.65 to 1.1 for eight in ten. About a quarter of those were measured as diffusivities, which we multiplied by our own heat capacities. For 19 oxide and nitride films the median was 0.8 too, but that range was 0.5 to 1.6, and it predicted the changes between one laboratory's films no better than assuming none. In–Zn and In–Ga–Zn oxides read 0.45 to 0.75, and no oxide of Hf or Zr could be checked. Other temperatures are nearly unchecked, and the cold values can be much lower still, as Si₃N₄'s was at 100 K.", "cautions": ["Some of these results are doubtful; see the notes after them."], "at_300_k_w_per_m_k": 0.664, "along_x_y_and_z_at_300_k_w_per_m_k": [0.696, 0.599, 0.698], "by_temperature_w_per_m_k": {"100 K": 0.37, "150 K": 0.485, "200 K": 0.564, "250 K": 0.621, "300 K": 0.664, "400 K": 0.724, "500 K": 0.762, "600 K": 0.787}, "notes_on_the_results": {"cautions": ["In this cell, some interpolated modes away from Γ are imaginary, and are left out."]}}, "dielectric_response": {"method": "Perturbation theory in r²SCAN+rVV10 by our DFT code, on a shifted 2×2×2 mesh, with the ions' part from the harmonic modes at Γ. One soft mode can dominate that part in a cell.", "known_error": "These weren't themselves checked against measurements. In 356 oxide cells both constants were a median 2% above those of a method in VASP, whose static constant erred by about 25% against measured oxides. That one was 1.6 to 1.8 times too high for five of nine films with much La or Zr, and only 0.4 to 0.6 of the four highest measured constants, those of Nb₂O₅, SrTa₂O₆, LaLuO₃ and a bismuth borate.", "electronic_dielectric_constant": 2.92, "static_dielectric_constant": 10.9, "mean_born_charges_e": {"La": 3.99, "O": -1.9, "Si": 3.25}}, "run_times": ["r²SCAN+rVV10 relaxation, perturbation theory with a field and Allen–Feldman sums in our DFT code (102 atoms): 359 s on 16 vCPUs (AMD EPYC)."]}